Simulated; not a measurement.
{"formula": "Rh2PtZn", "space_group": "I-4m2", "property": "electric field gradients and quadrupole couplings", "method": {"name": "r²SCAN", "program": "dft", "known_error": "These runs use's own PAW data, which differ from the ground state's."}, "notes": ["The gradients are for atoms at rest. Vzz is the tensor's principal value of largest size. A coupling is the size of eQVzz/h, for the isotope's tabulated quadrupole moment Q (Stone, IAEA, INDC(NDS)-0833, 2021). A site's number counts its element's sites in the structure's order.", "Spin–orbit coupling is left out, which can move the gradients at and beside Pt. In our tests it moved some heavy elements' by next to nothing, and Bi's in Bi₂Se₃ by over half.", "We haven't compared a gradient at Pt with measurement, so the known error doesn't cover it."], "caution": "Some of these results are doubtful; see the notes after them.", "values": {"sites": {"Rh1": {"Vzz_1e21_V_per_m2": 1.48, "asymmetry": 0.0}, "Rh2": {"Vzz_1e21_V_per_m2": -0.6, "asymmetry": 0.0}, "Pt": {"Vzz_1e21_V_per_m2": 4.41, "asymmetry": 0.0, "Vzz_axis": "along c"}, "Zn": {"Vzz_1e21_V_per_m2": 0.36, "asymmetry": 0.0, "isotope": "67Zn", "quadrupole_coupling_size_MHz": 1.07, "highest_NQR_line_MHz": 0.321}}}, "structure": {"cell": {"a": 3.843, "c": 7.583}, "sites": [["Rh", "2a", 0, 0, 0], ["Rh", "2c", 0, 0.5, 0.25], ["Pt", "2b", 0, 0, 0.5], ["Zn", "2d", 0, 0.5, 0.75]], "relaxed_in": "r²SCAN", "starting_structure": "a calculated one from the Alexandria database"}, "ground_state": {"method": "r²SCAN", "program": "dft", "energy_above_hull_meV_per_atom": 50, "magnetic_order": "none"}, "notes_on_the_results": {"notes": ["By Löwdin's projections in the DFT code, Pt's d orbitals hold 9.02 electrons, and dxy + dx²−y² − (dxz + dyz)/2 − dz² is −0.04, with z along the axis of Vzz. These counts move charge from anions to cations, so they compare only between sites with like neighbours, and to about 0.03 electron. A positive imbalance makes Vzz more positive, but uneven p orbitals, which aren't counted, often outweigh it.", "The gradient at Pt is what is left of large parts that cancel.", "At Rh1, Rh2 and Zn, a coarser mesh of k-points may change the gradient by up to a quarter, or by 0.04 × 10²¹ V/m² where it is small."]}, "run_times": {"this_property": ["r²SCAN single point with electric field gradients (4 atoms, 18,000 k-points): 3.1 min on 4 vCPUs (Intel Xeon).", "r²SCAN single point with electric field gradients on a coarser k-mesh as a check (4 atoms, 6,615 k-points): 42 s on 4 vCPUs (Intel Xeon).", "r²SCAN single point (4 atoms, 3,888 k-points): 20 s on 4 vCPUs (AMD EPYC).", "Together these used 17 vCPU-minutes."]}}